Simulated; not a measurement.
{"formula": "MgVO3", "space_group": "Cmcm", "property": "core-level shift in X-ray photoemission", "of": {"line": "O 1s", "reference": "IrO₂, in space group 136"}, "method": {"name": "r²SCAN without a U or spin–orbit coupling, with a core electron taken out of one atom in a supercell of 80 atoms, and the valence electrons relaxed (ΔSCF). Our own script subtracts the reference crystal's result", "program": "VASP 6.6.1, with our DFT code and pydefect 0.10.1 for a charged supercell's images", "known_error": "Our only tests on magnets were ten lines of Fe, Co, Ni, NiO, Co₃Sn₂S₂, CuBi₂O₄ and VN (to which r²SCAN gives moments), of which divalent Cu's lay 1.5 eV below the measured one, and the others from 0.7 below to 0.4 above, while in ionic oxides without moments most lines were about 1 eV too high."}, "notes": ["The spins were started in the crystal's antiferromagnetic order, but without its U. The reference, IrO₂, is calculated with no moments allowed, so any shift includes what the moments themselves do.", "The hole leaves the supercell charged. The screening part includes a correction of +0.60 eV for its periodic images, with the electrons' permittivity of 3.0 to 3.7 that our DFT code gives in PBEsol+U.", "Counted from the valence band's top, as the known error's measurements of such crystals are too, a shift tells as much of that top as of the atom's charge. Counted from the Fermi level, as most spectra are, the line would lie higher by up to that top's real distance from the conduction band. The top is r²SCAN's, whose error differs between kinds of state, so a small shift between two crystals with unlike tops may be the functional's.", "The sites of O are numbered as the structure lists them, and a value without a site is the mean over its atoms.", "A positive shift is a higher binding energy than the reference's. The initial-state part is from the level's depth in the ground state, and the screening part is positive where the hole is screened less well than in the reference. Satellites, vibrations and surfaces are left out.", "The level's depth is from the crystal's own cell, and the screening part from two runs of the supercell with the same settings, with the hole and without. There the hole's atom is a species of its own, and the others may have softer PAW files.", "The reference was calculated at its measured structure.", "The remaining notes are on the crystal's structure and ground state.", "r²SCAN+U can choose the wrong magnetic order, or give one to a crystal that really has none.", "A U can give moments to a compound with one d electron that really has none, as it does the metal SrVO₃, and VO₂, whose ions really pair."], "caution": "The crystal's structure or ground state is in some doubt; see the notes after the results.", "values": {"binding_energy_from_the_valence_band_top_eV": 530.37, "binding_energy_shift_eV": 0.37, "initial_state_part_eV": -1.33, "screening_part_eV": 1.7, "binding_energy_from_the_valence_band_top_by_site_eV": {"O1": 530.32, "O2": 530.4}, "binding_energy_shift_by_site_eV": {"O1": 0.32, "O2": 0.4}, "initial_state_part_by_site_eV": {"O1": -1.15, "O2": -1.41}, "screening_part_by_site_eV": {"O1": 1.47, "O2": 1.81}, "counted_from": "the valence band's top", "reference_counted_from": "the Fermi level"}, "structure": {"cell": {"a": 5.258, "b": 10.104, "c": 5.229}, "sites": [["Mg", "4c", 0, 0.0743, 0.25], ["V", "4c", 0, 0.4294, 0.25], ["O", "4c", 0, 0.2663, 0.25], ["O", "8e", 0.2623, 0, 0]], "relaxed_in": "r²SCAN+U (U = 1 eV on V)", "starting_structure": "a measured one from the Crystallography Open Database"}, "ground_state": {"method": "r²SCAN+U", "program": "our DFT code", "energy_above_hull_meV_per_atom": 0, "magnetic_order": "antiferromagnetic", "kind_of_order_is_decided_in_this_method": false}, "notes_on_the_results": {"notes": ["In r²SCAN, whose gaps are usually too narrow, the hole at O1 pulls an empty level down to the valence band, and 0.1 electrons fall into it. That makes the energy less sure than usual. If a real hole does so too, its line has satellites, and this is the energy of its best screened part.", "The remaining notes are on the crystal's structure and ground state.", "The crystal's relaxation began in space group Cmc2_1 with 10 atoms in the primitive cell, and ended within 0.03 Å of the higher symmetry of space group Cmcm.", "The magnetic order is undecided, since the lowest states are too close to rank with confidence.", "The gap depends on the order: in r²SCAN+U and on the same k-points, another state, with a net moment of 1.0 μB per formula unit, has a gap that is 0.14 eV narrower."]}, "run_times": {"this_property": ["Our DFT code, PBEsol+U DFPT permittivity and Born charges with their ground state (20 atoms, 64 k-points, 64-point k-mesh for the field's response in a reduced basis, spin-polarised): 2.9 min on 16 vCPUs (AMD EPYC).", "pydefect, image-charge correction: 2 s on 4 vCPUs (AMD EPYC).", "Its runs, timed or not, include those on its reference."]}}